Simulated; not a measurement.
{"formula": "Mg5Ga6", "space_group": "Cmmm", "property": "electric field gradients and quadrupole couplings", "method": {"name": "r²SCAN", "program": "dft", "known_error": "In our tests on 74 crystals, 83 quadrupole couplings of various elements lay typically 10% from the measured ones, and within 25% four times in five, though small ones can be far off."}, "notes": ["The gradients are for atoms at rest. Vzz is the tensor's principal value of largest size. A coupling is the size of eQVzz/h, for the isotope's tabulated quadrupole moment Q (Stone, IAEA, INDC(NDS)-0833, 2021). A site's number counts its element's sites in the structure's order."], "caution": "Some of these results are doubtful; see the notes after them.", "values": {"sites": {"Mg1": {"Vzz_1e21_V_per_m2": -0.19, "asymmetry": 0.51, "isotope": "25Mg", "quadrupole_coupling_size_MHz": 0.915, "highest_NQR_line_MHz": 0.262}, "Mg2": {"Vzz_1e21_V_per_m2": -1.02, "asymmetry": 0.33, "isotope": "25Mg", "quadrupole_coupling_size_MHz": 4.93, "highest_NQR_line_MHz": 1.45}, "Mg3": {"Vzz_1e21_V_per_m2": -0.94, "asymmetry": 0.21, "isotope": "25Mg", "quadrupole_coupling_size_MHz": 4.51, "highest_NQR_line_MHz": 1.34}, "Ga1": {"Vzz_1e21_V_per_m2": 5.73, "asymmetry": 0.28, "Vzz_axis": "along c", "isotope": "69Ga", "quadrupole_coupling_size_MHz": 23.7, "highest_NQR_line_MHz": 12.0}, "Ga2": {"Vzz_1e21_V_per_m2": 7.48, "asymmetry": 0.09, "Vzz_axis": "along c", "isotope": "69Ga", "quadrupole_coupling_size_MHz": 30.9, "highest_NQR_line_MHz": 15.5}, "Ga3": {"Vzz_1e21_V_per_m2": 7.12, "asymmetry": 0.1, "Vzz_axis": "along c", "isotope": "69Ga", "quadrupole_coupling_size_MHz": 29.4, "highest_NQR_line_MHz": 14.7}}}, "structure": {"cell": {"a": 4.116, "b": 26.848, "c": 3.917}, "sites": [["Mg", "2a", 0, 0, 0], ["Mg", "4i", 0, 0.3782, 0], ["Mg", "4j", 0, 0.1979, 0.5], ["Ga", "4i", 0, 0.2772, 0], ["Ga", "4j", 0, 0.0956, 0.5], ["Ga", "4j", 0, 0.4553, 0.5]], "relaxed_in": "r²SCAN", "starting_structure": "a calculated one from the Alexandria database"}, "ground_state": {"method": "r²SCAN", "program": "dft", "energy_above_hull_meV_per_atom": 31, "magnetic_order": "none"}, "notes_on_the_results": {"notes": ["By Löwdin's projections, Ga1's p orbital along the axis of Vzz holds 1.02 electrons, and the two across it 1.01 each on average; Ga2's p orbital along the axis of Vzz holds 0.94 electrons, and the two across it 1.01 each on average; Ga3's p orbital along the axis of Vzz holds 0.94 electrons, and the two across it 0.91 each on average. These counts move charge from anions to cations, so they compare only between sites with like neighbours, and to about 0.03 electron. In our tests an imbalance of under 0.2 electron followed the gradient poorly.", "At Mg1, Mg2 and Mg3, a coarser mesh of k-points may change the gradient by up to a quarter, or by 0.04 × 10²¹ V/m² where it is small.", "The remaining notes are on the crystal's structure and ground state.", "The crystal's relaxation moved far from the starting structure.", "Learned potentials relaxed some other structures of this formula and put them higher, and DFT didn't calculate them, so one may still be lower."]}, "run_times": {"this_property": ["r²SCAN single point with electric field gradients (11 atoms, 832 k-points): 13 s on 16 vCPUs (AMD EPYC).", "r²SCAN single point with electric field gradients (11 atoms, 384 k-points): 27 s on 4 vCPUs (AMD EPYC).", "r²SCAN single point (11 atoms, 384 k-points): 40 s on 4 vCPUs (AMD EPYC).", "Together these used 7.9 vCPU-minutes."]}}